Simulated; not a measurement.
{"formula": "SrZnO2", "space_group": "P3_121", "property": "Pockels effect", "method": {"name": "r²SCAN perturbation theory for χ⁽²⁾, the Raman tensors, the Born charges and the vibrations at Γ, in a clamped cell at 0 K and at low optical frequency", "program": "The DFT code, with our own scripts for combining those by Veithen, Gonze and Ghosez's formula", "known_error": "In our tests on ten bulk crystals with gaps over 1.5 eV in r²SCAN, a main entry was typically 16% from the measured one and 0.6 to 1.3 times it, but three or four times off against films of AlN and GaN, and other entries were rougher."}, "notes": ["r is in Voigt's notation, with x along a and z along c. Symmetry gives the entries that aren't listed, and all change sign in the inverted crystal.", "Each largest value is over all polarisations of the light and directions of the field. The field's sense, which isn't given, is the one that makes r positive, and its parts' signs follow that.", "A field E changes the refractive index n by −n³rE/2.", "A direction in square brackets is a lattice vector's.", "r²SCAN can make the gap of an oxide of Zn far too narrow and the electrons' response too large, as in our tests it made ZnO's d₃₃ three times what Zu et al. (arXiv:2304.14532) measured.", "The remaining notes are on the crystal's structure and ground state.", "The gap in r²SCAN is typically 20 to 30% too narrow, by our tests."], "values": {"largest_r_pm_per_V": 3.09, "largest_n3r_pm_per_V": 21.4, "largest_n3r_over_the_permittivity_along_the_field_pm_per_V": 1.41, "of_the_largest_r": {"light_polarised": "at θ = 78° from z and φ = −30° from x", "field": "along [110]", "electrons_part_pm_per_V": 0.9, "ions_part_pm_per_V": 2.2, "clamped_permittivity_along_the_field": 15.2, "vibrations_that_give_most": [{"frequency_cm-1": 299, "part_pm_per_V": 1.01, "kinetic_energy": "75% on O and 22% on Zn"}, {"frequency_cm-1": 47, "part_pm_per_V": 0.87, "kinetic_energy": "64% on Sr, 21% on O and 15% on Zn"}, {"frequency_cm-1": 197, "part_pm_per_V": 0.41, "kinetic_energy": "45% on Sr, 40% on Zn and 15% on O"}]}, "r_pm_per_V": {"r11": -2.96, "r41": 0.65}, "electrons_parts_pm_per_V": {"r11": -0.94, "r41": 0.0}, "ions_parts_pm_per_V": {"r11": -2.02, "r41": 0.65}, "refractive_indices_for_light_polarised": {"across c": 1.905, "along c": 1.911}}, "structure": {"cell": {"a": 5.681, "c": 6.517}, "sites": [["Sr", "3a", 0.3485, 0, "1/3"], ["Zn", "3b", 0.4061, 0, "5/6"], ["O", "6c", 0.0986, 0.6866, 0.9464]], "relaxed_in": "r²SCAN", "starting_structure": "a calculated one from the Alexandria database"}, "ground_state": {"method": "r²SCAN", "program": "dft", "energy_above_hull_meV_per_atom": 27, "magnetic_order": "none"}, "notes_on_the_results": {"notes": ["The electrons' response keeps r²SCAN's own gap, which is about 2.8 eV on its k-mesh, though a mesh can miss the band edges. The cell is clamped, as above its acoustic resonances, so the part that a piezoelectric strain adds is left out.", "The product n³r is largest for about the same light and field as r.", "The ratio of n³r to the clamped permittivity along the field is largest for about the same light and field as r.", "The remaining notes are on the crystal's structure and ground state.", "The crystal lies 27 meV per atom above another structure of this formula, a measured one (COD 1540012) in space group Pnma."]}, "run_times": {"this_property": ["r²SCAN DFPT Raman tensors and χ⁽²⁾ with their ground state (12 atoms, 4×4×4 k-mesh, 5×5×5 k-mesh for the density and further k-points of its own for the field's response): 50 s on 16 vCPUs (AMD EPYC).", "r²SCAN DFPT Γ-point phonons, permittivity and Born charges with their ground state (12 atoms, 100 k-points, further k-points of its own for the field's response): 26 s on 16 vCPUs (AMD EPYC).", "Together these used 20 vCPU-minutes."]}}